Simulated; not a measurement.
{"formula": "YIn4Br7", "space_group": "C2/m", "property": "effective masses", "method": {"name": "r²SCAN+rVV10 without spin–orbit coupling or phonons, as the bare bands' conductivity masses, averaged over each edge's carriers at 300 K", "program": "The DFT code and BoltzTraP2 26.3.1", "known_error": "In our tests against HSE06 with spin–orbit coupling, r²SCAN's mean masses were 8% off for the electrons of 12 semiconductors and 13% off for the holes of nine, which were mostly too light."}, "notes": ["The layers lie in the ab plane.", "A carrier's mass is the harmonic mean over directions.", "The distance to the next band is the least at one k-point, among the states within 0.1 eV of the edge.", "Spin–orbit coupling on its heavy atoms can change the masses markedly.", "Coordinates of k are in the reciprocal axes of the conventional cell.", "The remaining notes are on the crystal's structure and ground state.", "The gap of a halide in r²SCAN+rVV10 is typically 25 to 35% too narrow, by our tests."], "values": {"electron_mass_mₑ": 0.83, "electron_masses_by_direction_mₑ": {"along b": 0.49, "at 2° from c": 0.84, "at 2° from the normal to the bc plane": 2.6}, "electron_mass_within_layers_mₑ": 0.8, "electron_density_of_states_mass_mₑ": 0.85, "effective_density_of_conduction_states_at_300_K_per_cm3": 2e+19, "conduction_bottom_at": "zone-boundary point k = (0, 0, 0.5)", "distance_to_the_next_conduction_band_eV": 0.07, "hole_mass_mₑ": 1.2, "hole_masses_by_direction_mₑ": {"along b": 0.64, "at 19° from the normal to the ab plane": 1.8, "at 19° from a": 3.0}, "hole_mass_within_layers_mₑ": 1.1, "hole_density_of_states_mass_mₑ": 2.0, "effective_density_of_valence_states_at_300_K_per_cm3": 7e+19, "valence_top_at": "near k = (0, 0.44, 0)", "distance_to_the_next_valence_band_eV": 0.61}, "structure": {"cell": {"a": 20.14, "b": 5.493, "c": 7.529, "beta": 105.64}, "sites": [["Y", "2a", 0, 0, 0], ["In", "4i", 0.302, 0, 0.7702], ["In", "4i", 0.4204, 0, 0.3653], ["Br", "2b", 0, 0.5, 0], ["Br", "4i", 0.0801, 0, 0.3614], ["Br", "4i", 0.1217, 0, 0.8889], ["Br", "4i", 0.2757, 0, 0.3487]], "relaxed_in": "r²SCAN+rVV10", "starting_structure": "a calculated one from the Alexandria database"}, "ground_state": {"method": "r²SCAN+rVV10", "program": "dft", "energy_above_hull_meV_per_atom": 52, "magnetic_order": "none"}, "run_times": {"this_property": ["r²SCAN+rVV10 single point with band energies, 6 runs (12 atoms, 24 k-points): from 10 s (bands at 46 k-points) to 27 s (bands at 320 k-points) on 16 vCPUs (Intel Xeon), summing to 1.9 min.", "r²SCAN+rVV10 single point with band energies (12 atoms, 24 k-points, bands at 1 k-point): 6 s on 4 vCPUs (Intel Xeon).", "BoltzTraP2, band interpolation and Boltzmann transport (12 atoms, 5 bands, 634 irreducible k-points): 19 s on 4 vCPUs (Intel Xeon).", "Together these used 32 vCPU-minutes."]}}